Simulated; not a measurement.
{"formula": "Cu2SbTe", "space_group": "P-6m2", "property": "relaxed structure and formation energy", "method": {"name": "r²SCAN", "program": "dft", "known_error": "On compounds other than oxides and halides in our tests, it missed measured formation enthalpies by 0.06 eV per atom and volumes by 1.6% on average. Its competing phases and elements may have used any of our builds. Put on one zero, their energies agreed within 0.13 meV per atom in nine of ten, but about one magnetic run in fifty ended in another state."}, "notes": ["A learned potential took the relaxation's first steps, and DFT finished it. No distortion of lower symmetry was looked for, except any that an order of spins or orbitals brings, so the crystal may be unstable against one.", "The values with spin–orbit coupling rest on a further run, with no atom moved. All the others leave it out.", "The hull is built from a list of measured and predicted phases of these elements, in the same method. Most of those were relaxed by a learned potential and then loosely by DFT, which in a few left the potential's cell as it was.", "In our tests the cohesive energies of 22 transition metals missed by 0.4 eV per atom on average, and a compound carries its elements' errors in proportion.", "The states at the Fermi level are averaged over about 0.1 eV.", "The formation energy is relative to fcc Cu, rhombohedral Sb and trigonal Te.", "Our list of phases has no other structure of this formula, so none was compared."], "structure": {"cell": {"a": 4.185, "c": 5.26}, "sites": [["Cu", "2g", 0, 0, 0.2422], ["Sb", "1c", "1/3", "2/3", 0], ["Te", "1f", "2/3", "1/3", 0.5]], "relaxed_in": "r²SCAN", "before_relaxation": {"source": "a calculated one from the Alexandria database", "space_group": "P-6m2", "cell": {"a": 4.235, "c": 5.227}, "sites": [["Cu", "2g", 0, 0, 0.2438], ["Sb", "1c", "1/3", "2/3", 0], ["Te", "1f", "2/3", "1/3", 0.5]]}}, "values": {"formation_energy_eV_per_atom": 0.042, "energy_above_hull_meV_per_atom": 103, "cohesive_energy_eV_per_atom": 3.11, "band_gap_eV": 0.0, "states_at_fermi_level_per_eV_per_atom": 0.43, "unenhanced_sommerfeld_coefficient_mJ_per_K2_per_mol_of_atoms": 1.02, "density_g_per_cm3": 7.83, "volume_Å3_per_atom": 19.95, "magnetic_order": "none", "formation_energy_with_spin_orbit_eV_per_atom": 0.046, "band_gap_with_spin_orbit_eV": 0.0, "states_at_fermi_level_with_spin_orbit_per_eV_per_atom": 0.43, "dimensions_of_bonding": 3, "is_polar": false, "nearest_neighbours_Å": {"Cu–Cu": 2.55, "Cu–Sb": 2.73, "Cu–Te": 2.77}, "neighbours": {"Cu": "2 Cu at 2.55 and 2.71 Å, 3 Sb at 2.73 Å and 3 Te at 2.77 Å", "Sb": "6 Cu at 2.73 Å", "Te": "6 Cu at 2.77 Å"}, "lowest_mixture_of_other_formulas": [{"formula": "CuSbTe", "space_group": "Pnma", "share_of_atoms": 0.75, "formation_energy_eV_per_atom": -0.081, "structure_is_by_analogy": true}, {"formula": "Cu", "share_of_atoms": 0.25}], "energy_above_that_mixture_meV_per_atom": 103}, "notes_on_the_results": {"notes": ["Through its 3 Te, Cu shares a face with 1 Cu, and corners with 12 Cu (Cu–Te–Cu 98 to 128°). That count leaves out Sb.", "No lower state came from starting with parallel or opposed spins."]}, "run_times": {"relaxation_and_ground_state": ["The learned potential PET-MAD, first guess at the structure, which DFT may not use (4 atoms): 10 s on 4 vCPUs (AMD EPYC).", "r²SCAN single point, 10 runs: from 5 s (4 atoms, 648 k-points, light settings) to 52 s (8 atoms, 350 k-points, spin-polarised, light settings) on 4 vCPUs, summing to 2.4 min.", "r²SCAN single point (8 atoms, 432 k-points, spin-polarised, light settings): 14 s on 16 vCPUs (AMD EPYC).", "r²SCAN relaxation (4 atoms, 567 k-points, 4 steps): 12 s on 4 vCPUs (AMD EPYC).", "r²SCAN relaxation (4 atoms, 3,328 k-points, 4 steps): 15 s on 16 vCPUs (AMD EPYC).", "r²SCAN single point with band energies (4 atoms, 800 k-points, bands at 228 k-points): 10 s on 4 vCPUs (AMD EPYC).", "r²SCAN single point with density of states (4 atoms, 2,156 k-points): 19 s on 4 vCPUs (AMD EPYC).", "r²SCAN+SOC single point with density of states (4 atoms, 2,156 k-points): 19 s on 16 vCPUs (AMD EPYC).", "Together these used 26 vCPU-minutes."]}}